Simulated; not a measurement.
{"formula": "Cs3RbRh2O6", "space_group": "C2/m", "property": "relaxed structure and formation energy", "method": {"name": "r²SCAN+rVV10", "program": "dft"}, "notes": ["A learned potential took the relaxation's first steps, and DFT finished it. No distortion of lower symmetry was looked for, except any that an order of spins or orbitals brings, so the crystal may be unstable against one.", "The hull is built from a list of measured and predicted phases of these elements, in the same method. Most of those were relaxed by a learned potential and then loosely by DFT, which in a few left the potential's cell as it was.", "In our tests the cohesive energies of 22 transition metals missed by 0.4 eV per atom on average, and a compound carries its elements' errors in proportion.", "A label such as Cs1 counts that element's sites, in the structure's order.", "The formation energy is relative to bcc Cs, bcc Rb, fcc Rh and O₂ molecules.", "Our list of phases has no other structure of this formula, so none was compared.", "Its gap is called direct or indirect in the zone of the magnetic cell, which is twice as large as the crystal's primitive cell and folds its bands.", "Without a U, the gap in r²SCAN+rVV10 of a compound with moments on an open d shell can be several times too narrow.", "The calculation leaves out spin–orbit coupling, which is strong on Rh, and can change or remove the moments, and with them the order and any gap.", "r²SCAN+rVV10 can choose the wrong magnetic order, or give one to a crystal that really has none."], "caution": "Some of these results are doubtful; see the notes after them.", "structure": {"cell": {"a": 11.355, "b": 6.737, "c": 7.666, "beta": 102.69}, "sites": [["Cs", "2a", 0, 0, 0], ["Cs", "4i", 0.3322, 0, 0.7439], ["Rb", "2c", 0, 0, 0.5], ["Rh", "4i", 0.3326, 0, 0.2593], ["O", "4i", 0.1986, 0, 0.3524], ["O", "8j", 0.1111, 0.2652, 0.7809]], "relaxed_in": "r²SCAN+rVV10", "before_relaxation": {"source": "a calculated one from the Alexandria database", "space_group": "P-3m1", "cell": {"a": 6.831, "c": 8.167}, "sites": [["Cs", "1a", 0, 0, 0], ["Cs", "2d", "1/3", "2/3", 0.2664], ["Rb", "1b", 0, 0, 0.5], ["Rh", "2d", "1/3", "2/3", 0.7395], ["O", "6i", 0.1805, 0.8195, 0.7371]]}}, "values": {"formation_energy_eV_per_atom": -1.211, "energy_above_hull_meV_per_atom": 88, "cohesive_energy_eV_per_atom": 3.87, "band_gap_eV": 0.61, "gap_is_direct": false, "least_direct_gap_eV": 0.62, "density_g_per_cm3": 4.56, "volume_Å3_per_atom": 23.84, "magnetic_order": "antiferromagnetic", "kind_of_order_is_decided_in_this_method": false, "net_moment_μB_per_formula_unit": 0.0, "dimensions_of_bonding": 3, "is_polar": false, "nearest_neighbours_Å": {"Rh–O": 1.76, "Rb–O": 2.74, "Cs–O": 2.92}, "neighbours": {"Cs1": "6 O (4 at 2.92 and 2 at 3.12 Å) [CsO₆ octahedron, angles 75 to 105°]", "Cs2": "9 O at 3.05 to 3.89 Å, 5 Rh at 3.72 to 3.95 Å and 1 Rb at 3.82 Å [2 more O at 4.50 Å]", "Rb": "6 O (2 at 2.74 and 4 at 2.87 Å) [RbO₆ octahedron, angles 77 to 103°]", "Rh": "3 O (2 at 1.76 and 1 at 1.82 Å) [RhO₃ trigonal plane]", "O1": "1 Rh at 1.82 Å, 1 Rb at 2.74 Å and 4 Cs (1 at 3.05, 1 at 3.12 and 2 at 3.45 Å)", "O2": "1 Rh at 1.76 Å, 1 Rb at 2.87 Å and 4 Cs at 2.92 to 3.89 Å"}, "lowest_mixture_of_other_formulas": [{"formula": "Cs4RhO4", "space_group": "C2/m", "share_of_atoms": 0.469, "formation_energy_eV_per_atom": -1.342, "structure_is_by_analogy": true}, {"formula": "Rb3Rh2O6", "space_group": "R-3", "share_of_atoms": 0.306, "formation_energy_eV_per_atom": -1.273, "structure_is_by_analogy": true}, {"formula": "Cs3Rh5O10", "space_group": "P-1", "share_of_atoms": 0.188, "formation_energy_eV_per_atom": -1.237, "structure_is_from": "our own calculations"}, {"formula": "Cs3Rh2O6", "space_group": "R-3", "share_of_atoms": 0.038, "formation_energy_eV_per_atom": -1.278, "structure_is_by_analogy": true}], "energy_above_that_mixture_meV_per_atom": 88}, "notes_on_the_results": {"notes": ["The lowest orders that were compared lie within 1 meV per magnetic atom of each other, so in this method the crystal would order only below about 10 K, if at all, unless other pairs of spins couple more strongly.", "The crystal's relaxation began in space group P-3m1 with 12 atoms in the primitive cell, and didn't keep that symmetry.", "The magnetic order is undecided, since the lowest states are too close to rank with confidence.", "The starting structure's symmetry leaves electrons in a partly filled degenerate level, so strains that split it were tried too, and led to this state."], "on_the_method": {"known_error": "On compounds with a large volume per atom in our tests, it missed measured formation enthalpies by 0.06 eV per atom and volumes by 1.7% on average. Its competing phases and elements may have used any of our builds. Put on one zero, their energies agreed within 0.13 meV per atom in nine of ten, but about one magnetic run in fifty ended in another state."}}, "run_times": {"relaxation_and_ground_state": ["The learned potential PET-MAD, first guess at the structure, which DFT may not use (12 atoms): 15 s on 4 vCPUs (Intel Xeon).", "r²SCAN+rVV10 single point, 3 runs (12 atoms): from 13 s (5×5×5 k-mesh, light settings) to 22 s (36 k-points, spin-polarised) on 4 vCPUs (Intel Xeon), summing to 54 s.", "r²SCAN+rVV10 single point, 23 runs (spin-polarised): from 7 s (24 atoms, 36 k-points, light settings) to 79 s (24 atoms, 72 k-points, light settings) on 16 vCPUs, summing to 8.2 min.", "r²SCAN+rVV10 relaxation, 7 runs (spin-polarised): from 12 s (12 atoms, 72 k-points, 2 steps) to 68 s (24 atoms, 36 k-points, 11 steps) on 16 vCPUs, summing to 4.5 min.", "r²SCAN+rVV10 single point (12 atoms, 5×5×5 k-mesh, spin-polarised, light settings): 27 s on 16 vCPUs (Intel Xeon).", "r²SCAN+rVV10 single point with band energies, 2 runs (24 atoms, 72 k-points, spin-polarised): 42 s (bands at 41 k-points) and 47 s (bands at 77 k-points) on 16 vCPUs (Intel Xeon).", "Together these used 4.0 vCPU-hours."]}}